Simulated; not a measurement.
{"material": "Im-3m W(100) on Pm-3m NbO(100)", "family": "joints between two conductors", "design": {"substrate": "NbO", "film": "W", "fit": 1}, "method": "One abrupt interface between two stoichiometric slabs in vacuum, at 0 K, with the film strained to the substrate. Each crystal was relaxed beforehand in r²SCAN+rVV10 in VASP. The learned potential PET-MAD ranked its faces and endings, and with D3 chose the arrangement, and but for a ferromagnet set the film's thinning and inner displacements and each slab's far face, which DFT holds as they are. r²SCAN+rVV10 in our DFT code (PAW, 480 eV, dipole correction) relaxed up to 6 Å on each side of the interface, and the same atoms of each slab alone, for up to three pairs of endings. The values are those of the pair with the highest work of separation less what its two cuts cost in the potential.", "check_against_measurements": {"summary": "The works were compared with published values for 30 pairs. The 6 pairs of solid elements, whose values rest on estimated surface energies, were 0.27 J/m² off (root mean square), but the 24 of a metal on a carbide, nitride or boride, mostly measured as liquid drops and then raised by 28% (the median by which the solid metals' calculated surface energies exceed their liquids' measured surface tensions), were 1.3 J/m² too high on average, and their differences hardly beat predicting none (1.15 against 1.26 J/m²). The work functions of 41 faces, nearly all of elements, were 0.31 eV off, and 0.11 eV too low on average. Works between other compounds, and the distance, are unchecked. About a fifth of the library was added after this comparison: most of its magnets, ordered alloys and semimetals, every crystal of over 24 atoms, and those with Pr, Nd or a noble gas.", "properties": {"work of separation": {"bar": "missed, with an error in a change of 1.18 J/m², against a bar of 0.45 and 1.44 for predicting no change", "least_change_taken_as_resolved": "1.45 J/m²"}, "contact potential": {"bar": "missed, with an error in a change of 0.41 eV, against a bar of 0.30 and 0.82 for predicting no change", "least_change_taken_as_resolved": "0.45 eV"}}}, "warnings": ["Nothing tests whether the two crystals would react, or whether this interface could be grown. Other faces, endings or oxygen contents can give very different values."], "substrate": {"formula": "NbO", "space_group": "Pm-3m", "lattice_lengths_A": [4.208, 4.208, 4.208], "face": "(100)", "cells_in_the_ending": 1, "outer_planes_before_relaxing": "Nb₂O, NbO₂ at 2.1 Å", "bare_work_function_eV": 3.04}, "film": {"formula": "W", "space_group": "Im-3m", "lattice_lengths_A": [3.159, 3.159, 3.159], "face": "(100)", "cells_in_the_ending": 1, "outer_planes_before_relaxing": "W, W at 1.6 Å", "bare_work_function_eV": 4.45}, "fit": "9 cells of W(100) on 5 of NbO(100), with [010] along [012], in 88.6 Å² and 162 atoms; the film is strained by −0.7% and −0.7% in the plane and +0.6% along its normal", "values": {"work_of_separation_J_per_m2": 4.91, "shortest_distance_across_A": 2.24, "contact_potential_eV": 1.41}, "standard_errors": {}, "definitions": {"work_of_separation_J_per_m2": "The energy to part the interface into two relaxed slabs, with the film still strained.", "shortest_distance_across_A": "The shortest distance between an atom of the substrate and one of the film.", "contact_potential_eV": "The film's work function less the substrate's, on the bare faces that join."}, "search": ["the learned potential PET-MAD, with D3's dispersion, relaxed 32 placings of 2 pairs of endings, and has a work of separation of 4.96 J/m² for this one", "NbO ends, before relaxing and in one cell of its face, in Nb₂O, NbO₂ at 2.1 Å"], "other_endings": [], "bonding": "shortest distance across 2.24 Å (W–O, the film's atom first); contacts within 1.17 times their covalent radii and 0.7 Å of both atoms' shortest: W–O 4.5 per nm² at 2.24 Å, W–Nb 27.1 per nm² at 2.52–3.08 Å", "structure": {"cell_A": [[4.208, 8.417, 0.0], [-8.417, 4.208, 0.0], [0.0, 0.0, 38.4]], "symbols": "Nb O O Nb Nb O Nb O O Nb Nb O Nb O O Nb Nb O Nb O O Nb Nb O Nb O O Nb Nb O Nb O O Nb Nb O Nb O O Nb Nb O Nb O O Nb Nb O Nb O O Nb Nb O Nb O O Nb Nb O Nb O O Nb Nb O Nb O O Nb Nb O Nb O O Nb Nb O Nb O O Nb Nb O Nb O O Nb Nb O W W W W W W W W W W W W W W W W W W W W W W W W W W W W W W W W W W W W W W W W W W W W W W W W W W W W W W W W W W W W W W W W W W W W W W W W", "substrate_atoms": 90, "positions_from_the_learned_potential_A": [[-2.11, 6.32, 7.5], [-2.11, 4.21, 7.37], [-4.22, 6.32, 7.37], [-4.21, 6.32, 9.39], [-2.11, 4.2, 9.39], [-4.21, 4.21, 9.56], [-2.11, 6.32, 11.66], [-2.12, 4.22, 11.58], [-4.21, 6.32, 11.58], [-4.19, 6.32, 13.68], [-2.11, 4.17, 13.68], [-4.21, 4.21, 13.67], [-2.06, 6.26, 15.75], [-2.07, 4.18, 15.76], [-4.18, 6.36, 15.75], [-3.85, 6.25, 17.93], [-2.17, 3.85, 17.94], [-4.21, 4.21, 17.46], [-2.11, 10.53, 7.5], [-2.11, 8.42, 7.37], [-4.22, 10.53, 7.37], [-4.21, 10.53, 9.39], [-2.11, 8.41, 9.39], [-4.21, 8.42, 9.56], [-2.11, 10.53, 11.66], [-2.12, 8.42, 11.58], [-4.21, 10.52, 11.58], [-4.27, 10.53, 13.73], [-2.1, 8.41, 13.67], [-4.21, 8.43, 13.69], [-2.15, 10.58, 15.75], [-2.11, 8.42, 15.72], [-4.22, 10.58, 15.89], [-4.06, 10.71, 18.16], [-2.1, 8.41, 17.77], [-4.11, 8.51, 17.9], [-6.31, 6.32, 7.5], [-6.32, 4.21, 7.37], [-0.01, 2.11, 7.37], [-0.0, 2.11, 9.39], [-6.32, 4.2, 9.39], [-0.0, 0.01, 9.56], [-6.32, 6.32, 11.66], [-6.32, 4.22, 11.58], [-0.01, 2.11, 11.58], [-0.0, 2.11, 13.67], [-6.31, 4.22, 13.68], [4.2, 8.42, 13.69], [-6.26, 6.36, 15.75], [-6.36, 4.24, 15.76], [-0.0, 2.11, 15.72], [0.0, 2.11, 17.77], [-6.24, 4.58, 17.93], [-0.08, 0.1, 17.9], [2.1, 6.32, 7.5], [2.1, 4.21, 7.37], [-0.01, 6.32, 7.37], [-0.0, 6.32, 9.39], [-6.32, 8.41, 9.39], [-0.0, 4.21, 9.56], [2.1, 6.32, 11.66], [2.09, 4.22, 11.58], [-0.01, 6.32, 11.58], [0.06, 6.31, 13.73], [2.11, 4.26, 13.73], [0.0, 4.21, 13.69], [2.11, 6.32, 15.8], [-6.26, 8.43, 15.89], [0.01, 6.26, 15.89], [-0.14, 6.13, 18.16], [-6.12, 8.28, 18.15], [0.09, 4.12, 17.91], [-2.11, 2.12, 7.5], [2.1, 8.42, 7.37], [-4.22, 2.11, 7.37], [-4.21, 2.11, 9.39], [2.1, 8.41, 9.39], [-0.0, 8.42, 9.56], [-2.11, 2.11, 11.66], [2.09, 8.42, 11.58], [-4.21, 2.11, 11.58], [-0.02, 10.53, 13.68], [2.1, 8.35, 13.73], [-0.0, 8.42, 13.69], [-2.16, 2.07, 15.75], [2.05, 8.41, 15.89], [-0.03, 10.48, 15.76], [-0.37, 10.6, 17.93], [1.92, 8.56, 18.15], [-0.09, 8.34, 17.9], [-5.6, 8.43, 31.03], [2.11, 6.33, 29.62], [-5.61, 8.43, 27.97], [2.11, 6.32, 26.41], [-5.62, 8.43, 24.8], [2.11, 6.32, 23.17], [-5.71, 8.4, 21.58], [0.47, 3.6, 20.02], [-4.2, 11.24, 31.03], [-0.7, 0.72, 29.62], [-4.2, 11.23, 27.97], [-0.7, 0.71, 26.41], [-4.21, 11.22, 24.8], [-0.68, 0.69, 23.23], [-4.18, 11.13, 21.58], [2.11, 6.32, 19.91], [-7.0, 5.62, 31.03], [0.71, 3.52, 29.62], [-7.01, 5.62, 27.97], [0.7, 3.52, 26.41], [-7.02, 5.61, 24.82], [0.69, 3.54, 23.23], [-7.04, 5.57, 21.7], [-0.45, 0.62, 20.02], [-2.79, 7.03, 31.03], [-3.5, 9.13, 29.62], [-2.8, 7.03, 27.97], [-3.5, 9.13, 26.41], [-2.81, 7.03, 24.82], [-3.53, 9.11, 23.23], [-2.85, 7.06, 21.71], [-5.17, 6.2, 20.11], [-1.39, 9.83, 31.03], [-6.31, 3.52, 29.62], [-1.4, 9.83, 27.97], [-6.31, 3.52, 26.41], [-1.39, 9.82, 24.82], [-6.31, 3.48, 23.25], [-1.35, 9.8, 21.7], [-3.59, 8.88, 20.02], [-4.2, 4.22, 31.03], [-4.9, 6.33, 29.62], [-4.2, 4.22, 27.97], [-4.91, 6.32, 26.41], [-4.2, 4.22, 24.82], [-4.94, 6.32, 23.26], [-4.2, 4.22, 21.69], [-6.19, 3.25, 20.11], [0.01, 5.62, 31.03], [-0.7, 7.73, 29.62], [0.0, 5.62, 27.97], [-0.7, 7.73, 26.41], [0.01, 5.64, 24.8], [-0.67, 7.74, 23.23], [-0.02, 5.73, 21.58], [-2.21, 5.2, 20.1], [1.41, 8.43, 31.03], [-3.5, 2.12, 29.62], [1.41, 8.43, 27.97], [-3.5, 2.12, 26.41], [1.42, 8.42, 24.8], [-3.46, 2.12, 23.25], [1.52, 8.45, 21.58], [-0.6, 7.97, 20.02], [-1.39, 2.82, 31.03], [-2.1, 4.92, 29.62], [-1.4, 2.82, 27.97], [-2.1, 4.92, 26.41], [-1.39, 2.82, 24.82], [-2.1, 4.96, 23.26], [-1.36, 2.86, 21.7], [-3.23, 2.23, 20.11]], "relaxed_positions_A": [[-2.11, 6.32, 7.5], [-2.11, 4.21, 7.37], [-4.22, 6.32, 7.37], [-4.21, 6.32, 9.39], [-2.11, 4.2, 9.39], [-4.21, 4.21, 9.56], [-2.11, 6.32, 11.66], [-2.12, 4.22, 11.58], [-4.21, 6.32, 11.58], [-4.2, 6.32, 13.68], [-2.11, 4.2, 13.68], [-4.21, 4.21, 13.69], [-2.06, 6.27, 15.75], [-2.09, 4.18, 15.73], [-4.18, 6.34, 15.73], [-3.86, 6.25, 17.93], [-2.17, 3.86, 17.94], [-4.22, 4.21, 17.49], [-2.11, 10.53, 7.5], [-2.11, 8.42, 7.37], [-4.22, 10.53, 7.37], [-4.21, 10.53, 9.39], [-2.11, 8.41, 9.39], [-4.21, 8.42, 9.56], [-2.11, 10.53, 11.66], [-2.12, 8.42, 11.58], [-4.21, 10.52, 11.58], [-4.24, 10.53, 13.72], [-2.11, 8.42, 13.67], [-4.21, 8.43, 13.7], [-2.16, 10.58, 15.75], [-2.11, 8.42, 15.69], [-4.22, 10.57, 15.86], [-4.11, 10.71, 18.13], [-2.11, 8.41, 17.77], [-4.14, 8.5, 17.84], [-6.31, 6.32, 7.5], [-6.32, 4.21, 7.37], [-0.01, 2.11, 7.37], [-0.0, 2.11, 9.39], [-6.32, 4.2, 9.39], [-0.0, 0.01, 9.56], [-6.32, 6.32, 11.66], [-6.32, 4.22, 11.58], [-0.01, 2.11, 11.58], [-0.01, 2.11, 13.67], [-6.32, 4.22, 13.68], [4.19, 8.42, 13.7], [-6.27, 6.37, 15.75], [-6.35, 4.25, 15.73], [-0.01, 2.11, 15.69], [-0.01, 2.11, 17.77], [-6.26, 4.58, 17.94], [-0.08, 0.08, 17.84], [2.1, 6.32, 7.5], [2.1, 4.21, 7.37], [-0.01, 6.32, 7.37], [-0.0, 6.32, 9.39], [-6.32, 8.41, 9.39], [-0.0, 4.21, 9.56], [2.1, 6.32, 11.66], [2.09, 4.22, 11.58], [-0.01, 6.32, 11.58], [0.02, 6.31, 13.72], [2.1, 4.23, 13.72], [0.0, 4.21, 13.7], [2.1, 6.32, 15.89], [-6.27, 8.43, 15.86], [0.01, 6.27, 15.86], [-0.1, 6.14, 18.13], [-6.13, 8.33, 18.13], [0.07, 4.14, 17.85], [-2.11, 2.12, 7.5], [2.1, 8.42, 7.37], [-4.22, 2.11, 7.37], [-4.21, 2.11, 9.39], [2.1, 8.41, 9.39], [-0.0, 8.42, 9.56], [-2.11, 2.11, 11.66], [2.09, 8.42, 11.58], [-4.21, 2.11, 11.58], [-0.02, 10.52, 13.68], [2.09, 8.4, 13.72], [-0.01, 8.41, 13.7], [-2.16, 2.06, 15.75], [2.06, 8.41, 15.86], [-0.04, 10.5, 15.73], [-0.38, 10.58, 17.95], [1.92, 8.52, 18.13], [-0.08, 8.34, 17.84], [-5.6, 8.43, 31.03], [2.11, 6.33, 29.61], [-5.61, 8.43, 27.96], [2.1, 6.33, 26.4], [-5.63, 8.44, 24.79], [2.1, 6.33, 23.16], [-5.71, 8.41, 21.56], [0.43, 3.6, 19.99], [-4.2, 11.24, 31.03], [-0.7, 0.72, 29.61], [-4.21, 11.24, 27.96], [-0.7, 0.72, 26.4], [-4.21, 11.22, 24.79], [-0.68, 0.7, 23.22], [-4.19, 11.14, 21.56], [2.11, 6.32, 19.9], [-7.01, 5.63, 31.03], [0.7, 3.52, 29.61], [-7.01, 5.63, 27.96], [0.7, 3.52, 26.4], [-7.03, 5.62, 24.82], [0.68, 3.54, 23.22], [-7.04, 5.58, 21.68], [-0.44, 0.63, 19.99], [-2.8, 7.03, 31.03], [-3.5, 9.13, 29.61], [-2.81, 7.03, 27.96], [-3.51, 9.13, 26.4], [-2.81, 7.04, 24.82], [-3.53, 9.11, 23.22], [-2.85, 7.05, 21.69], [-5.14, 6.2, 20.11], [-1.39, 9.84, 31.03], [-6.31, 3.52, 29.61], [-1.4, 9.83, 27.96], [-6.31, 3.52, 26.4], [-1.4, 9.82, 24.82], [-6.31, 3.49, 23.26], [-1.35, 9.81, 21.68], [-3.59, 8.86, 19.99], [-4.2, 4.22, 31.03], [-4.91, 6.33, 29.61], [-4.21, 4.22, 27.96], [-4.91, 6.33, 26.4], [-4.21, 4.22, 24.82], [-4.95, 6.32, 23.26], [-4.21, 4.22, 21.68], [-6.19, 3.3, 20.11], [0.01, 5.63, 31.03], [-0.7, 7.73, 29.61], [0.0, 5.63, 27.96], [-0.7, 7.73, 26.4], [0.0, 5.64, 24.79], [-0.68, 7.75, 23.22], [-0.02, 5.72, 21.56], [-2.23, 5.16, 20.1], [1.41, 8.43, 31.03], [-3.5, 2.12, 29.61], [1.4, 8.43, 27.96], [-3.51, 2.12, 26.4], [1.42, 8.43, 24.79], [-3.47, 2.12, 23.26], [1.5, 8.45, 21.56], [-0.61, 7.99, 19.99], [-1.39, 2.82, 31.03], [-2.1, 4.93, 29.61], [-1.4, 2.82, 27.96], [-2.1, 4.92, 26.4], [-1.39, 2.82, 24.82], [-2.11, 4.96, 23.26], [-1.38, 2.87, 21.68], [-3.28, 2.25, 20.1]], "largest_force_eV_per_A": 0.048}, "run_times": ["structure search with the learned potential PET-MAD and D3 (162 atoms): 323 s on 16 vCPUs (AMD EPYC).", "r²SCAN+rVV10 relaxation of a slab in our DFT code, 3 runs (72 to 162 atoms): 56 to 588 s each on 16 vCPUs (AMD EPYC, Intel Xeon).", "r²SCAN+rVV10 single point of a slab in our DFT code (162 atoms): 217 s on 60 vCPUs (Intel Xeon).", "r²SCAN+rVV10 single point of a slab in our DFT code, 2 runs (72 to 90 atoms): 42 to 104 s each on 16 vCPUs (AMD EPYC, Intel Xeon)."]}